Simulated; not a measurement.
{"formula": "Rb2CuMoSe4", "space_group": "Fddd", "property": "relaxed structure and formation energy", "method": {"name": "r²SCAN+rVV10", "program": "dft"}, "notes": ["A learned potential took the relaxation's first steps, and DFT finished it. No distortion of lower symmetry was looked for, except any that an order of spins or orbitals brings, so the crystal may be unstable against one.", "The hull is built from a list of measured and predicted phases of these elements, in the same method. Most of those were relaxed by a learned potential and then loosely by DFT, which in a few left the potential's cell as it was.", "In our tests the cohesive energies of 22 transition metals missed by 0.4 eV per atom on average, and a compound carries its elements' errors in proportion.", "The formation energy is relative to bcc Rb, fcc Cu, bcc Mo and trigonal Se.", "Our list of phases has no other structure of this formula, so none was compared.", "Its gap is called direct or indirect in the zone of the magnetic cell, which is twice as large as the crystal's primitive cell and folds its bands.", "r²SCAN+rVV10 can choose the wrong magnetic order, or give one to a crystal that really has none."], "caution": "Some of these results are doubtful; see the notes after them.", "structure": {"origin_choice": 2, "cell": {"a": 5.674, "b": 13.857, "c": 24.027}, "sites": [["Rb", "16g", 0.125, 0.125, 0.4444], ["Cu", "8a", 0.125, 0.125, 0.125], ["Mo", "8b", 0.125, 0.125, 0.625], ["Se", "32h", 0.1197, 0.2756, 0.9316]], "relaxed_in": "r²SCAN+rVV10", "before_relaxation": {"source": "a calculated one, made by putting other elements into a structure from the Materials Project or the Crystallography Open Database and relaxing it with the learned potential PET-OMat", "space_group": "Fddd", "origin_choice": 2, "cell": {"a": 5.713, "b": 14.215, "c": 24.939}, "sites": [["Rb", "16g", 0.125, 0.125, 0.4455], ["Cu", "8a", 0.125, 0.125, 0.125], ["Mo", "8b", 0.125, 0.125, 0.625], ["Se", "32h", 0.1172, 0.2777, 0.9304]]}}, "values": {"formation_energy_eV_per_atom": -0.86, "energy_above_hull_meV_per_atom": 23, "cohesive_energy_eV_per_atom": 3.69, "band_gap_eV": 0.12, "gap_is_direct": false, "least_direct_gap_eV": 0.27, "density_g_per_cm3": 4.55, "volume_Å3_per_atom": 29.52, "magnetic_order": "antiferromagnetic", "kind_of_order_is_decided_in_this_method": true, "net_moment_μB_per_formula_unit": 0.0, "dimensions_of_bonding": 3, "is_polar": false, "nearest_neighbours_Å": {"Mo–Se": 2.38, "Cu–Se": 2.42, "Rb–Se": 3.51}, "neighbours": {"Rb": "8 Se (2 at 3.51, 4 at 3.56 and 2 at 3.68 Å)", "Cu": "4 Se at 2.42 Å and 2 Mo at 2.84 Å [CuSe₄ tetrahedron]", "Mo": "4 Se at 2.38 Å and 2 Cu at 2.84 Å [MoSe₄ tetrahedron]", "Se": "1 Mo at 2.38 Å, 1 Cu at 2.42 Å (Mo–Se–Cu 72°) and 4 Rb (1 at 3.51, 2 at 3.56 and 1 at 3.68 Å)"}, "lowest_mixture_of_other_formulas": [{"formula": "Rb3MoSe4", "space_group": "Pnma", "share_of_atoms": 0.5, "formation_energy_eV_per_atom": -1.078, "structure_is_by_analogy": true}, {"formula": "RbCu2Se2", "space_group": "I4/mmm", "share_of_atoms": 0.312, "formation_energy_eV_per_atom": -0.65, "structure_is_by_analogy": true}, {"formula": "MoSe2", "space_group": "R3m", "share_of_atoms": 0.188, "formation_energy_eV_per_atom": -0.754, "structure_is_from": "the Materials Project"}], "energy_above_that_mixture_meV_per_atom": 23}, "notes_on_the_results": {"notes": ["Through its 4 Se, Cu shares edges with 2 Mo. Through its 4 Se, Mo shares edges with 2 Cu. That count leaves out Rb.", "Calculated moments can open a gap as narrow as this crystal's in one that is really a metal, as r²SCAN's do in TaSe₂, though a real gap may also be wider."], "on_the_method": {"known_error": "On compounds with a large volume per atom in our tests, it missed measured formation enthalpies by 0.06 eV per atom and volumes by 1.7% on average. Its competing phases and elements may have used any of our builds. Put on one zero, their energies agreed within 0.13 meV per atom in nine of ten, but about one magnetic run in fifty ended in another state."}}, "run_times": {"relaxation_and_ground_state": ["The learned potential PET-MAD, first guess at the structure, which DFT may not use (16 atoms): 14 s on 4 vCPUs (AMD EPYC).", "r²SCAN+rVV10 single point (16 atoms, 20 k-points, spin-polarised): 56 s on 4 vCPUs (Intel Xeon).", "r²SCAN+rVV10 single point, 11 runs: from 12 s (16 atoms, 160 k-points, light settings) to 3.5 min (32 atoms, 80 k-points, spin-polarised, light settings) on 16 vCPUs (Intel Xeon), summing to 14 min.", "r²SCAN+rVV10 relaxation (16 atoms, 80 k-points, spin-polarised, 6 steps): 58 s on 16 vCPUs (Intel Xeon).", "r²SCAN+rVV10 single point with band energies, 2 runs (32 atoms, 120 k-points, spin-polarised): 3.6 min (bands at 29 k-points) and 5.2 min (bands at 69 k-points) on 16 vCPUs (Intel Xeon).", "Together these used 6.4 vCPU-hours."]}}